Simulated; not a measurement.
{"formula": "TaNbO5", "space_group": "P2_1/c", "property": "refractive index and optical absorption", "method": {"name": "r²SCAN by independent particles, moved to HSE06's gap, without excitons, local fields, phonons or spin–orbit coupling", "program": "dft", "known_error": "In our tests on 54 crystals with direct gaps over 1.2 eV, it missed the refractive index measured below the gap by 3% on average, while Abbe numbers were about a quarter too high, and absorption near the edge was often only half the measured."}, "notes": ["The onsets share the error of HSE06's gap. In our tests on 35 oxides of early transition metals to which it gave over 4 eV, HSE06's gap was always wider than the measured one, mostly an edge of absorption, by 1.0 eV on average.", "The remaining notes are on the crystal's structure and ground state.", "Another structure of this formula, one from our own calculations in space group P-1, lies 86 meV per atom below the crystal.", "In a wide-gap oxide of Ti, V, Nb, Ta, Mo or W, the gap in r²SCAN is typically 0 to 15% below the measured edge of absorption, by our tests."], "structure": {"cell": {"a": 14.183, "b": 5.681, "c": 14.202, "beta": 120.06}, "sites": [["Ta", "4e", 0.1554, 0.2386, 0.0942], ["Ta", "4e", 0.3451, 0.7371, 0.939], ["Nb", "4e", 0.0554, 0.7433, 0.2032], ["Nb", "4e", 0.4451, 0.2425, 0.1478], ["O", "4e", 0.0054, 0.0227, 0.2433], ["O", "4e", 0.0767, 0.2439, 0.4438], ["O", "4e", 0.116, 0.0175, 0.6518], ["O", "4e", 0.1247, 0.5392, 0.6378], ["O", "4e", 0.1962, 0.7527, 0.3404], ["O", "4e", 0.3037, 0.2442, 0.6427], ["O", "4e", 0.383, 0.5199, 0.5362], ["O", "4e", 0.379, 0.0417, 0.5128], ["O", "4e", 0.422, 0.7368, 0.3658], ["O", "4e", 0.4955, 0.521, 0.2378]], "relaxed_in": "r²SCAN", "starting_structure": "a calculated one from the Materials Project"}, "values": {"refractive_index_at_long_wavelengths": 1.94, "electronic_permittivity": 3.78, "refractive_index_at_589_nm": 2.01, "refractive_index_at_589_nm_by_polarisation": {"perpendicular to the bc plane": 1.99, "along c": 2.0, "along b": 2.03}, "birefringence_at_long_wavelengths": 0.031, "birefringence_at_589_nm": 0.032, "abbe_number": 21, "onset_of_direct_absorption_at_1_per_μm_eV": 4.24, "onset_above_band_gap_eV": 0.14, "onset_of_direct_absorption_at_10_per_μm_eV": 4.74, "direct_absorption_at_589_nm_per_μm": 0, "efficiency_of_an_ideal_solar_cell_0.5_μm_thick_by_direct_absorption_percent": 0.0}, "ground_state": {"method": "r²SCAN", "program": "dft", "energy_above_hull_meV_per_atom": 89, "magnetic_order": "none"}, "notes_on_the_results": {"notes": ["Every transition is moved up by 0.96 eV, which makes the least direct gap 4.09 eV, as in HSE06. That is also its band gap.", "The transition across r²SCAN's least direct gap, at Γ, is forbidden or nearly so: its Kane energy 2|p|²/m is under 0.01 eV. The first transition at that point whose mean Kane energy is 1 eV or more lies 0.52 eV higher.", "Some polarisation reaches 1 per μm at 4.21 eV, and at 4.49 eV all of them do, a spread of 0.27 eV. The first polarisation lies along b and the last at 4° from c, 90° apart.", "Up to 11 eV, the mean ε₂, smoothed by 0.1 eV, has peaks of 6.2 at 5.7 eV, 3.2 at 8.4 eV and 3.8 at 10.1 eV."]}, "run_times": {"this_property": ["HSE06 single point with band energies (56 atoms, 8 k-points, bands at 4 k-points): 48 s on 32 vCPUs (AMD EPYC).", "r²SCAN single point with independent-particle optics (56 atoms, 24 k-points, 12-point k-mesh for the optics, 500 bands, k·p interpolation between the k-points): 2.3 min on 16 vCPUs (AMD EPYC).", "r²SCAN single point with independent-particle optics (56 atoms, 24 k-points, 1 k-point for the optics, 175 empty bands): 67 s on 16 vCPUs (AMD EPYC).", "Together these used 80 vCPU-minutes."]}}